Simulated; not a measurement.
{"material": "amorphous SiO₂/largely crystalline HfO₂ with an oxide layer of 75% Al and 25% Te", "family": "dipole layers between amorphous silica and largely crystalline hafnia", "design": {"dopant": "Al", "codopant": "Te", "share": 25}, "added_cations_1e14_per_cm2": {"Al": 5.44, "Te": 1.81}, "method": "Learned potentials made this structure. NEP89 quenched the two films, and PET-MAD relaxed them, and then, with every mass set to 25 u, melted the middle of the stack at 5000 K, held it at 3200 K for 4.5 ps, cooled it to 1400 K in 9 ps and then to 100 K, and relaxed it. r²SCAN at 500 eV (PAW, Γ point, dipole correction) then relaxed it for up to 12 steps, towards 0.12 eV/Å. Atoms tagged 0 stayed where the potentials put them, and those tagged 2 moved as one body. The undoped stacks' and crystalline oxides' values were calculated beforehand in the DFT code, with the same PAW files. A threshold shift is the vacuum step of a blank, which is the same stack with a layer of HfO₂, less this stack's.", "check_against_measurements": "This method missed its check: for six elements, differences between mean shifts were 0.32 V off, where 0.25 was allowed and predicting no change gives 0.44. That supports a large change's direction, and not its size. The other quantities are unchecked. Measured with Al alone, in other stacks: +40 mV for each 10¹⁴/cm² (Suarez-Segovia et al., IEEE Electron Device Letters), and +0.12 V for 0.56 nm of its oxide (Zheng et al., IEEE Transactions on Electron Devices, 2022). No measured shift was compared for Te.", "limits": "There is no silicon channel, gate metal or fixed charge, and the layer was put at the interface by hand. The potentials have no explicit long-range electrostatics. PET-MAD's energies favour large dipoles more than r²SCAN's do, so it probably exaggerates differences between layers. The slab's free faces can set its gap. The melt's height is fixed by an assumed volume for each oxide, which the added thickness mostly repeats.", "note": "This is one small glass. Its step scatters from glass to glass by 0.6 to 1.2 V, depending on the layer, so only the mean of many is a prediction. A state's shares are as the DFT code divides it among the atoms, and another division would give other shares.", "zero_of_the_shifts": "The blank only adds HfO₂ to HfO₂, which should shift nothing, yet its vacuum step lies 0.26 ± 0.05 V from that of the stack with no layer, for an unknown cause. So the zero of these shifts is unsure by about that much, and those from the blank were mostly more negative than the measured ones. This layer's mean shift is negative from the blank and positive from the stack with no layer, so the calculation doesn't show which way it moves a threshold.", "threshold_shift_of_all_cells_V": {"mean": -0.056, "standard_error": 0.079, "cells": 127, "mean_from_the_stack_with_no_layer": 0.21}, "r2SCAN": {"vacuum_step_hafnia_less_silica_eV": -1.878, "slab_gap_eV": 3.108, "highest_filled_state_shares": {"O": 0.96, "Si": 0.03, "Hf": 0.0, "Al": 0.02, "Te": 0.0}, "lowest_empty_state_shares": {"O": 0.41, "Si": 0.03, "Hf": 0.0, "Al": 0.02, "Te": 0.53}, "threshold_shift_V": 1.331, "largest_force_left_eV_per_angstrom": 0.079, "dopants": {"Al": {"effective_coordination_number": 3.98, "oxygen_bond_angstrom": 1.78, "share_of_its_oxygens_on_Si": 0.5, "share_of_its_oxygens_on_Hf": 0.54}, "Te": {"effective_coordination_number": 3.38, "oxygen_bond_angstrom": 1.934, "share_of_its_oxygens_on_Si": 0.43, "share_of_its_oxygens_on_Hf": 0.43}}, "Si_O_Si_bridges": 39, "oxygens_on_one_Si": 18, "O_O_bonds": 0}, "structure_from_the_learned_potentials": {"cell_angstrom": [10.5, 10.5, 29.0], "elements": "O O Si Si O O O O O Si O O O Si Si Si O O Si O Si O O Si O Si O Si O O O O O O O Si Si O Si O Si Si Si O O O Si Si O Si O O O O Si O O Si O O O O O O Si O O O O O Si O Hf O O O O Hf Hf Hf O O O O O Hf O Hf O Hf O O O O Hf Hf O O Hf O O O Hf Hf Hf O O O O Hf O O Hf O O Hf Hf O O O O O O O O Hf O Hf O O O O Hf O O O Hf Hf O Hf O O Hf O O O O Al O O Te Al Al Al O O Te O O Al O O O O Al", "tags": "010111000101001111101011001110110110000000100001010000011011101101010011221212221111212121112222121211121222112221121122122111121112122122211212111111111111111111111", "positions_angstrom": [[4.548, 9.423, 6.424], [9.773, 3.655, 9.468], [1.286, 8.733, 9.033], [2.432, 1.888, 9.44], [9.513, 9.24, 17.67], [5.13, 10.412, 12.039], [8.358, 1.677, 8.595], [8.595, 7.397, 7.888], [8.01, 4.345, 7.7], [4.554, 6.44, 10.429], [7.079, 8.586, 5.935], [2.167, 3.13, 10.398], [4.397, 6.359, 8.811], [4.321, 5.8, 7.315], [4.197, 8.88, 16.304], [0.777, 0.926, 14.379], [8.981, 8.603, 10.332], [0.108, 5.132, 11.498], [9.314, 4.688, 10.592], [0.946, 1.65, 8.577], [9.362, 7.383, 9.305], [2.76, 8.645, 8.346], [5.992, 1.326, 9.942], [5.265, 2.663, 13.744], [8.089, 6.135, 5.709], [7.242, 4.876, 6.355], [5.865, 7.951, 13.043], [4.79, 1.101, 11.045], [0.145, 10.266, 15.499], [6.336, 0.711, 5.453], [4.136, 7.922, 10.81], [6.131, 6.298, 10.932], [6.229, 2.314, 7.492], [8.177, 4.002, 11.512], [2.084, 1.689, 14.914], [0.662, 1.818, 6.966], [0.393, 9.435, 6.359], [3.767, 2.085, 8.426], [6.037, 2.273, 5.894], [2.039, 2.406, 6.39], [8.977, 3.139, 8.164], [6.831, 1.205, 8.493], [1.383, 9.394, 12.143], [0.237, 0.528, 6.06], [6.647, 10.227, 7.872], [4.456, 2.57, 5.754], [3.451, 2.866, 7.009], [9.034, 8.551, 11.979], [1.895, 8.942, 5.917], [6.714, 6.722, 12.374], [9.952, 2.892, 6.881], [6.951, 3.549, 5.383], [3.434, 4.455, 7.291], [9.718, 8.455, 5.766], [8.378, 7.651, 6.301], [6.879, 2.842, 13.495], [3.292, 0.859, 10.431], [3.227, 8.516, 6.772], [0.101, 8.385, 12.451], [3.754, 5.29, 11.229], [2.754, 8.917, 12.818], [3.613, 6.975, 6.444], [4.517, 2.54, 12.151], [4.587, 3.931, 14.528], [6.135, 9.835, 6.374], [8.789, 6.021, 9.922], [0.512, 7.299, 9.21], [8.252, 9.697, 12.792], [0.296, 9.447, 7.972], [5.799, 5.492, 6.749], [7.782, 4.122, 13.074], [1.375, 9.474, 10.488], [1.458, 0.021, 22.087], [5.292, 8.775, 21.608], [6.423, 6.896, 20.041], [0.089, 0.025, 23.56], [1.115, 6.939, 19.831], [9.295, 1.771, 23.188], [1.457, 7.021, 22.086], [9.295, 8.769, 23.19], [0.958, 0.304, 12.886], [1.293, 1.725, 18.008], [3.848, 0.262, 19.794], [9.117, 0.096, 19.695], [5.338, 7.024, 23.566], [7.772, 10.388, 18.198], [8.149, 0.021, 23.616], [4.972, 5.338, 19.459], [2.57, 1.771, 21.804], [10.248, 5.32, 19.45], [3.916, 3.491, 19.611], [6.604, 1.634, 18.124], [0.09, 7.024, 23.561], [8.149, 3.522, 23.615], [4.042, 8.77, 23.191], [6.706, 7.021, 22.092], [8.62, 8.124, 15.226], [0.042, 5.277, 21.603], [2.597, 0.086, 18.295], [7.818, 1.771, 21.804], [9.239, 4.378, 13.841], [6.409, 10.43, 19.931], [7.727, 3.44, 18.159], [1.457, 3.521, 22.087], [5.3, 8.644, 19.511], [8.149, 7.02, 23.617], [5.338, 0.023, 23.565], [7.818, 5.272, 21.803], [3.739, 1.811, 17.439], [5.147, 1.762, 19.48], [7.82, 8.77, 21.804], [5.338, 3.523, 23.567], [4.042, 5.271, 23.193], [1.872, 4.024, 13.106], [1.236, 3.464, 19.949], [4.042, 1.77, 23.193], [7.277, 9.287, 14.53], [3.902, 7.015, 19.263], [0.043, 8.776, 21.604], [5.292, 5.276, 21.609], [1.172, 0.069, 19.954], [0.089, 3.522, 23.559], [2.897, 3.522, 23.615], [6.181, 5.795, 17.905], [1.231, 5.048, 17.957], [10.344, 1.745, 19.477], [6.463, 3.622, 19.806], [6.707, 0.02, 22.093], [0.667, 7.29, 16.428], [9.103, 1.823, 17.564], [1.674, 8.824, 18.252], [2.897, 0.021, 23.615], [2.121, 6.928, 17.696], [0.042, 1.776, 21.602], [2.571, 8.772, 21.8], [6.646, 3.77, 16.39], [9.294, 5.271, 23.189], [6.706, 3.522, 22.092], [5.291, 1.776, 21.609], [2.441, 3.41, 18.253], [9.218, 3.435, 19.62], [2.896, 7.021, 23.614], [10.456, 8.787, 19.46], [2.57, 5.272, 21.802], [3.102, 10.08, 16.06], [8.637, 5.326, 18.1], [3.551, 7.41, 16.357], [7.634, 6.809, 18.613], [7.821, 0.157, 15.958], [8.29, 7.139, 12.36], [0.434, 5.197, 13.345], [3.037, 3.82, 11.716], [10.075, 8.602, 16.096], [4.419, 8.819, 12.243], [3.905, 4.762, 17.344], [6.97, 8.494, 18.235], [5.368, 5.106, 16.033], [4.445, 9.364, 17.863], [5.518, 8.98, 15.442], [3.574, 1.243, 15.666], [6.792, 5.393, 13.345], [4.95, 1.366, 14.616], [9.997, 1.915, 14.588], [9.134, 7.185, 19.568], [9.32, 1.072, 15.941]]}, "structure_after_r2SCAN": {"cell_angstrom": [10.5, 10.5, 29.0], "elements": "O O Si Si O O O O O Si O O O Si Si Si O O Si O Si O O Si O Si O Si O O O O O O O Si Si O Si O Si Si Si O O O Si Si O Si O O O O Si O O Si O O O O O O Si O O O O O Si O Hf O O O O Hf Hf Hf O O O O O Hf O Hf O Hf O O O O Hf Hf O O Hf O O O Hf Hf Hf O O O O Hf O O Hf O O Hf Hf O O O O O O O O Hf O Hf O O O O Hf O O O Hf Hf O Hf O O Hf O O O O Al O O Te Al Al Al O O Te O O Al O O O O Al", "tags": "010111000101001111101011001110110110000000100001010000011011101101010011221212221111212121112222121211121222112221121122122111121112122122211212111111111111111111111", "positions_angstrom": [[4.548, 9.423, 6.424], [9.828, 3.652, 9.432], [1.286, 8.733, 9.033], [2.428, 1.847, 9.428], [9.373, 9.059, 17.325], [5.114, 10.282, 11.95], [8.358, 1.677, 8.595], [8.595, 7.397, 7.888], [8.01, 4.345, 7.7], [4.528, 6.326, 10.416], [7.079, 8.586, 5.935], [2.141, 3.022, 10.453], [4.397, 6.359, 8.811], [4.321, 5.8, 7.315], [3.972, 8.7, 15.942], [0.709, 0.875, 14.215], [8.982, 8.602, 10.277], [0.11, 5.115, 11.5], [9.348, 4.665, 10.557], [0.946, 1.65, 8.577], [9.372, 7.363, 9.284], [2.76, 8.645, 8.346], [5.994, 1.28, 9.925], [5.25, 2.525, 13.586], [8.089, 6.135, 5.709], [7.242, 4.876, 6.355], [5.847, 7.832, 12.912], [4.768, 0.987, 10.968], [0.022, 10.136, 15.221], [6.336, 0.711, 5.453], [4.009, 7.755, 10.857], [6.13, 6.22, 10.828], [6.229, 2.314, 7.492], [8.205, 3.945, 11.444], [2.002, 1.641, 14.788], [0.662, 1.818, 6.966], [0.393, 9.435, 6.359], [3.767, 2.085, 8.426], [6.037, 2.273, 5.894], [2.039, 2.406, 6.39], [8.977, 3.139, 8.164], [6.831, 1.205, 8.493], [1.359, 9.357, 12.104], [0.237, 0.528, 6.06], [6.647, 10.227, 7.872], [4.456, 2.57, 5.754], [3.451, 2.866, 7.009], [9.016, 8.526, 11.906], [1.895, 8.942, 5.917], [6.73, 6.622, 12.257], [9.952, 2.892, 6.881], [6.951, 3.549, 5.383], [3.434, 4.455, 7.291], [9.718, 8.455, 5.766], [8.378, 7.651, 6.301], [6.862, 2.737, 13.368], [3.281, 0.746, 10.34], [3.227, 8.516, 6.772], [0.066, 8.37, 12.44], [3.801, 5.13, 11.202], [2.716, 8.902, 12.823], [3.613, 6.975, 6.444], [4.503, 2.39, 12.038], [4.47, 3.804, 14.225], [6.135, 9.835, 6.374], [8.811, 6.001, 9.908], [0.512, 7.299, 9.21], [8.197, 9.684, 12.655], [0.296, 9.447, 7.972], [5.799, 5.492, 6.749], [7.78, 4.024, 12.994], [1.366, 9.454, 10.473], [1.26, -0.221, 21.705], [5.095, 8.533, 21.226], [6.244, 6.662, 19.666], [-0.108, -0.217, 23.178], [0.923, 6.689, 19.455], [9.097, 1.528, 22.805], [1.26, 6.779, 21.704], [9.097, 8.527, 22.808], [0.941, 0.315, 12.719], [1.138, 1.493, 17.657], [3.671, -0.001, 19.466], [8.932, -0.128, 19.363], [5.14, 6.782, 23.184], [7.603, 10.162, 17.862], [7.952, -0.222, 23.234], [4.776, 5.11, 19.103], [2.372, 1.529, 21.422], [10.046, 5.087, 19.07], [3.712, 3.285, 19.25], [6.442, 1.401, 17.774], [-0.107, 6.782, 23.179], [7.952, 3.279, 23.232], [3.844, 8.527, 22.809], [6.509, 6.779, 21.71], [8.438, 7.97, 14.968], [-0.155, 5.035, 21.221], [2.41, -0.16, 17.978], [7.62, 1.529, 21.422], [9.198, 4.291, 13.81], [6.218, 10.193, 19.551], [7.551, 3.193, 17.812], [1.26, 3.279, 21.704], [5.114, 8.412, 19.136], [7.951, 6.778, 23.235], [5.14, -0.219, 23.183], [7.621, 5.03, 21.421], [3.643, 1.571, 17.208], [4.941, 1.527, 19.086], [7.623, 8.528, 21.422], [5.141, 3.281, 23.184], [3.844, 5.028, 22.81], [1.831, 3.984, 13.117], [1.04, 3.245, 19.563], [3.845, 1.528, 22.811], [7.114, 9.15, 14.272], [3.701, 6.779, 18.91], [-0.154, 8.533, 21.222], [5.094, 5.034, 21.227], [0.982, -0.169, 19.581], [-0.108, 3.28, 23.177], [2.7, 3.28, 23.232], [5.954, 5.663, 17.536], [1.02, 4.817, 17.565], [10.16, 1.518, 19.112], [6.258, 3.402, 19.415], [6.509, -0.222, 21.711], [0.508, 7.094, 16.051], [8.957, 1.625, 17.261], [1.506, 8.57, 17.905], [2.7, -0.222, 23.233], [1.956, 6.681, 17.321], [-0.155, 1.534, 21.22], [2.373, 8.529, 21.418], [6.398, 3.611, 16.114], [9.096, 5.029, 22.806], [6.508, 3.279, 21.71], [5.094, 1.534, 21.226], [2.248, 3.195, 17.885], [9.022, 3.215, 19.286], [2.699, 6.779, 23.232], [10.279, 8.546, 19.091], [2.372, 5.029, 21.42], [2.897, 9.926, 15.746], [8.42, 5.09, 17.731], [3.344, 7.222, 15.949], [7.441, 6.588, 18.228], [7.674, 0.014, 15.673], [8.28, 7.103, 12.27], [0.387, 5.135, 13.346], [3.018, 3.723, 11.747], [9.941, 8.437, 15.753], [4.359, 8.725, 12.204], [3.689, 4.6, 16.973], [6.796, 8.278, 17.861], [5.189, 4.996, 15.723], [4.224, 9.109, 17.516], [5.298, 8.916, 15.124], [3.496, 1.072, 15.438], [6.797, 5.306, 13.243], [4.918, 1.24, 14.47], [9.917, 1.837, 14.408], [8.951, 6.956, 19.165], [9.18, 0.895, 15.646]]}, "run_times": ["melt and quench of 2 cells with the learned potential PET-MAD, 64 runs (165 atoms): 1,908 to 4,987 s each on 4 vCPUs (AMD EPYC, Intel Xeon).", "r²SCAN relaxation, 128 runs (165 atoms): 108 to 736 s each on 16 vCPUs (AMD EPYC, Intel Xeon).", "HSE06 single point, 4 runs (165 atoms): 373 to 729 s each on 16 vCPUs (AMD EPYC, Intel Xeon)."]}